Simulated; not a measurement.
{"formula": "BeO", "space_group": "P6_3mc", "property": "a dopant's or impurity's charge states, levels and formation energy", "of": {"defect": "interstitial Li"}, "series": ["Guests between the atoms in BeO (P6_3mc)", "Li between the atoms in different crystals"], "results": {"r²SCAN": {"method": {"name": "r²SCAN supercell at one k-point, searched from several starting structures in PBEsol, corrected for its size, and set against HSE06's band edges, with the energies of the states that are stable or nearly so from a larger supercell of 224 atoms", "program": "VASP 6.6.1 for the supercells and the alignment of the band edges, and our DFT code for the host's permittivities, gap in HSE06 and competing phases, with our own scripts for the search, the relaxations and the size correction", "known_error": "As it's run here, against 10 measured levels of interstitials (all in Si or Ge), this method was 0.08 eV off on average, or 7% of the gap (18% at worst), where guessing mid-gap is 27% off. Any that it didn't find in the gap (2) count as at its edge. That passed our mark. The tests of the method as it's run here weren't blind: the calculation, and our rules for which values count, were refined after results on those cases had been seen, though nothing was fitted to them. Formation energies were checked only for 8 interstitial 3d metals in Si, and were 0.43 eV (16%) from measured ones on average, and mostly too low.", "formation_energies": "They are VASP's, all lowered by 0.02 eV, which is our DFT code's difference from it on single points at a charge of +1, each with its own elements. That is because VASP's PAW files here are lighter."}, "values": {"host_band_gap_in_HSE06_eV": 9.56, "stable_charges": [1, 0], "further_charges_may_be_stable": true, "transition_levels": [{"charges": "+1/0", "above_valence_band_eV": null, "below_conduction_band_eV": null}], "formation_energy_with_fermi_level_at_valence_band_top_eV": {"+1": -2.65, "0": null}, "formation_energy_with_fermi_level_in_mid_gap_eV": 2.13, "growth_for_these_energies": {"favours_the_defect": "most", "chemical_potentials_from_elements_at_0_K_eV": {"Li": -0.02}, "in_equilibrium_with": ["elemental Be", "solid Li₂BeO₂ from our own calculations"]}, "unpaired_electrons": {"+1": 0, "0": 1}}, "bader_charges": {"method": "Bader's partition of r²SCAN's density in our DFT code, on VASP's structures and spins, in units of e. They are usually much smaller than formal charges.", "by_the_cell's_charge": {"+1": {"guest": 0.85, "nearest_neighbours": [{"element": "Be", "count": 3, "mean_charge": 1.75, "in_the_perfect_crystal": 1.76}, {"element": "O", "count": 6, "mean_charge": -1.75, "in_the_perfect_crystal": -1.76}]}}}, "second_code": {"method": "Our DFT code repeated the stable states in r²SCAN as single points on VASP's structures and spins, with its own PAW files and its own energies of the elements. It then searched each for a lower electronic state, with the spin free and the atoms held. The structures, the band edges, any change in a larger supercell and any hydrogen-like estimate are taken from the first calculation, so those aren't checked. For a localised carrier only the closed shell at its structure was repeated, since its energy is taken from that.", "formation_energy_from_the_elements_in_mid_gap": {"VASP_eV": 2.12, "dft_eV": 2.1, "difference_as_percent": -0.9}, "search_by_charge": {"+1": "It found no state more than 0.05 eV lower."}}}, "HSE06": {"method": {"name": "HSE06 supercell at one k-point, with the atoms relaxed from where r²SCAN left them after a search in PBEsol, and corrected for its size, with r²SCAN's changes of energy in a larger supercell of 224 atoms", "program": "Our DFT code, after the semilocal runs in VASP 6.6.1, with our own scripts for the search, the relaxations and the size correction", "known_error": "As it's run here, against 9 measured levels of interstitials (all in Si or Ge), this method was 0.13 eV off on average, or 12% of the gap (28% at worst), where guessing mid-gap is 26% off. Any that it didn't find in the gap (2) count as at its edge. That missed our pass mark, since it lacked over a fifth of the levels. It gave no value for 1 more. The tests of the method as it's run here weren't blind: the calculation, and our rules for which values count, were refined after results on those cases had been seen, though nothing was fitted to them."}, "values": {"host_band_gap_eV": 9.56, "stable_charges": [1, 0], "further_charges_may_be_stable": true, "transition_levels": [{"charges": "+1/0", "above_valence_band_eV": 8.53, "below_conduction_band_eV": 1.04}], "capture_of_a_carrier": {"charge_before": 0, "captures": "hole", "zero_phonon_line_eV": 8.53, "relaxation_energy_eV": 2.94, "mean_phonon_energy_meV": 93, "huang_rhys_factor": 31.7, "classical_barrier_to_nonradiative_capture_eV": 2.65, "emission_peak_if_radiative_eV": 5.59, "emission_width_at_300_K_eV": 1.26}}}, "DD-RSH-CAM": {"method": {"name": "DD-RSH-CAM supercell at one k-point, with the atoms relaxed from where r²SCAN left them after a search in PBEsol, and corrected for its size, with r²SCAN's changes of energy in a larger supercell of 224 atoms", "program": "Our DFT code, after the semilocal runs in VASP 6.6.1, with our own scripts for the search, the relaxations and the size correction", "known_error": "As it's run here, against 9 measured levels of interstitials (all in Si or Ge), this method was 0.23 eV off on average, or 20% of the gap (54% at worst), and mostly too high, where guessing mid-gap is 26% off. Any that it didn't find in the gap (2) count as at its edge. That missed our pass mark, since it lacked over a fifth of the levels. It gave no value for 1 more. The tests of the method as it's run here weren't blind: the calculation, and our rules for which values count, were refined after results on those cases had been seen, though nothing was fitted to them."}, "values": {"host_band_gap_eV": 11.66, "stable_charges": [1, 0], "further_charges_may_be_stable": true, "transition_levels": [{"charges": "+1/0", "above_valence_band_eV": 10.04, "below_conduction_band_eV": 1.63}], "capture_of_a_carrier": {"charge_before": 0, "captures": "hole", "zero_phonon_line_eV": 10.04, "relaxation_energy_eV": 3.07, "mean_phonon_energy_meV": 96, "huang_rhys_factor": 31.9, "classical_barrier_to_nonradiative_capture_eV": 3.96, "emission_peak_if_radiative_eV": 6.97, "emission_width_at_300_K_eV": 1.31}}}}, "agreement": "The functionals r²SCAN, HSE06 and DD-RSH-CAM agree that this defect can turn positive (a donor level), and that it is stable at a charge of +1 and 0. A level counts here however deep it is, and needn't dope the crystal. Further charges may be stable in each. The one level that can be compared is (+1/0): HSE06 and DD-RSH-CAM put it 89% and 86% of the way up their gaps, and differ by 3% of the gap. Levels that aren't settled in r²SCAN are left out of this comparison, and may differ more. These results aren't independent: the hybrids start from r²SCAN's structures and spins, or from each other's, and try no other charge, and r²SCAN takes HSE06's band edges.", "formation_energy_from_the_elements_in_mid_gap": {"about": "The guest comes from its element at 0 K, and any atom that it replaces returns to its own, so no compound limits their chemical potentials. The Fermi level is in the middle of HSE06's gap, and each method has its own lowest charge there. The elements have r²SCAN's structures and magnetic orders in each method, but for weak moments and moves worth under 0.05 eV, and any change that r²SCAN found in a larger supercell is added in each. Unless it's noted otherwise, the r²SCAN and rev-vdW-DF2 values are VASP's, shifted by our DFT code's difference from it on single points in r²SCAN. The HSE06 value comes from the same code and supercells as its levels, with no dispersion forces. The rev-vdW-DF2 value comes from single points in VASP on r²SCAN's structures and spins, at each charge within 0.5 eV of the lowest in r²SCAN. HSE06's and rev-vdW-DF2's formation energies haven't been checked against measurements.", "r²SCAN": {"program": "VASP, shifted towards our DFT code", "charge": 1, "energy_eV": 2.1}, "HSE06": {"program": "our DFT code", "charge": 1, "energy_eV": 2.16, "by_charge_with_fermi_level_at_valence_band_top_eV": {"+1": -2.63, "0": 5.9}}, "rev-vdW-DF2": {"program": "VASP, shifted towards our DFT code", "charge": 1, "energy_eV": 2.23}, "agreement": {"on_the_sign": "they agree", "spread_eV": 0.13, "spread_as_percent_of_the_mean_size": 6}}, "explaining_quantities": {"about": "These are for the first supercell, and the charges that came out stable, except those whose energy is only an estimate. Each functional relaxes from the last one's structure, and stops once it's predicted to gain under 8 meV more (16 in r²SCAN, after its first step), so distances may be a few hundredths of an Å off its own minimum, or still the last one's. One k-point can split bonds that should be equal, by as much as 6% for a soft centre in a narrow gap, and so a splitting of that size doesn't show a real distortion. A guest's move off its site may be false too. Orbitals are Kohn–Sham ones at the supercell's one k-point, which misses the band edges, and count from that functional's own valence-band top with no correction for the cell's charge, so they aren't transition levels. The nearest atoms needn't all be bonded.", "host_band_edges_on_r²SCAN's_structure_with_the_mean_potentials_aligned": {"r²SCAN": {"valence_band_top_eV": 0.0, "conduction_band_bottom_eV": 8.57}, "HSE06": {"valence_band_top_eV": -0.89, "conduction_band_bottom_eV": 8.67}}, "host_static_permittivity_in_r²SCAN_principal_values": [6.7, 6.7, 7.5], "r²SCAN": {"moments_and_shares": "within VASP's atomic spheres", "by_charge": {"+1": {"no_atom_moved_in_this_functional": true, "nearest_atoms_Å": {"O": [1.78, 1.78, 1.78, 2.0, 2.01, 2.01], "Be": [1.91, 1.91, 1.91, 2.18, 2.18, 2.18]}, "largest_move_of_a_host_atom_Å": 0.18, "the_cell's_moment_μB": 0, "highest_filled_orbital": {"eV": -0.24, "percent_on_the_guest": 0}, "lowest_empty_orbital": {"eV": 8.94, "percent_on_the_guest": 1}}, "0": {"is_settled": false, "nearest_atoms_Å": {"O": [1.79, 1.86, 1.89, 1.92, 1.93, 2.04], "Be": [1.88, 1.95, 1.99, 2.19]}, "largest_move_of_a_host_atom_Å": 0.66, "percent_of_the_trapped_carrier_on_the_guest": 0}}}, "HSE06": {"moments_and_shares": "Hirshfeld's and Voronoi's, in our DFT code", "by_charge": {"+1": {"no_atom_moved_in_this_functional": true, "nearest_atoms_Å": {"O": [1.78, 1.78, 1.78, 2.0, 2.01, 2.01], "Be": [1.91, 1.91, 1.91, 2.18, 2.18, 2.18]}, "largest_move_of_a_host_atom_Å": 0.18, "the_cell's_moment_μB": 0, "highest_filled_orbital": {"eV": -0.26, "percent_on_the_guest": 0}, "lowest_empty_orbital": {"eV": 9.95, "percent_on_the_guest": 0}}, "0": {"nearest_atoms_Å": {"O": [1.79, 1.85, 1.89, 1.93, 1.94, 2.04], "Be": [1.88, 1.95, 1.97, 2.19]}, "largest_move_of_a_host_atom_Å": 0.65, "the_cell's_moment_μB": 1, "moment_on_the_guest_μB": 0.01, "highest_filled_orbital": {"eV": 6.48, "percent_on_the_guest": 0}, "lowest_empty_orbital": {"eV": 9.66, "percent_on_the_guest": 0}}}}, "DD-RSH-CAM": {"moments_and_shares": "Hirshfeld's and Voronoi's, in our DFT code", "by_charge": {"+1": {"nearest_atoms_Å": {"O": [1.77, 1.77, 1.77, 2.01, 2.01, 2.01], "Be": [1.9, 1.9, 1.9, 2.18, 2.18, 2.18]}, "largest_move_of_a_host_atom_Å": 0.16, "the_cell's_moment_μB": 0, "highest_filled_orbital": {"eV": -0.28, "percent_on_the_guest": 0}, "lowest_empty_orbital": {"eV": 12.12, "percent_on_the_guest": 0}}, "0": {"nearest_atoms_Å": {"O": [1.78, 1.85, 1.89, 1.93, 1.94, 2.04], "Be": [1.88, 1.95, 1.97, 2.19]}, "largest_move_of_a_host_atom_Å": 0.65, "the_cell's_moment_μB": 1, "moment_on_the_guest_μB": 0.01, "highest_filled_orbital": {"eV": 7.04, "percent_on_the_guest": 0}, "lowest_empty_orbital": {"eV": 11.94, "percent_on_the_guest": 0}}}}}, "structure": {"host": {"relaxed_in": "r²SCAN", "relaxed_by": "our DFT code", "cell": {"a": 2.691, "c": 4.371}, "sites": [["Be", "2b", "1/3", "2/3", 0], ["O", "2b", "1/3", "2/3", 0.3777]], "starting_structure": "a measured one from the Crystallography Open Database"}, "defect_in_r²SCAN": {"supercell_vectors_Å": [[6.727, 6.991, 0.0], [-2.691, 9.321, 0.0], [4.036, 2.33, 8.741]], "the_16_nearest_atoms_from_the_guest_by_charge_Å": {"+1": [["O", -1.35, -0.78, 0.86], ["O", 1.35, -0.78, 0.86], ["O", 0.0, 1.56, 0.86], ["Be", 1.48, -0.85, -0.87], ["Be", -1.47, -0.84, -0.87], ["Be", 0.0, 1.71, -0.86], ["O", 0.0, -1.53, -1.29], ["O", -1.32, 0.77, -1.29], ["O", 1.33, 0.77, -1.29], ["Be", -1.4, 0.82, 1.46], ["Be", 0.0, -1.62, 1.46], ["Be", 1.41, 0.81, 1.46], ["Be", -0.01, -3.11, -0.77], ["Be", -2.69, 1.57, -0.77], ["Be", 2.7, 1.55, -0.77], ["O", 0.0, -3.12, 0.88]], "0, not settled": [["O", 0.08, 1.44, 1.06], ["O", -1.28, -0.89, 1.0], ["Be", -1.43, -0.97, -0.74], ["O", -1.38, 0.55, -1.18], ["O", 1.4, 0.56, -1.19], ["O", 1.4, -0.89, 0.99], ["Be", 1.52, -0.99, -0.71], ["Be", 0.58, 1.83, -0.51], ["O", 0.05, -1.68, -1.16], ["Be", -1.33, 0.69, 1.6], ["Be", 1.47, 0.68, 1.62], ["Be", 0.06, -1.72, 1.58], ["Be", -2.61, 1.41, -0.64], ["Be", -1.29, 0.65, -2.78], ["Be", 2.67, 1.53, -0.58], ["O", -2.63, 1.44, 1.03]]}}}, "notes": {"on all the methods": ["Charges from +1 to −1 were calculated, in a supercell of 104 atoms whose images lie 9.7 Å apart. There, at one mean-value k-point, away from Γ, VASP relaxed 18 defect structures with PBEsol, and then, with r²SCAN, the best at each charge that the defect held. A relaxation stops, often at its first step in the second functional, once it is predicted to gain under 4 meV more in the first or 8 meV in the second (16 after its first step), and that gain is counted. One that runs out of steps may have up to 50 meV left. The size correction (after Kumagai and Oba) uses a static permittivity of 6.7 to 7.5 by axis. Of the structures in PBEsol, 12 began from random places, at a charge of +1. Where PBEsol left other forms near the best there, the lowest few were relaxed in r²SCAN too. That stage found no clearly lower state that is counted.", "Only its likeliest places and some random ones were calculated, so a lower one may have been missed.", "A guest that takes a host atom's site, and leaves that atom between the others, can count as this defect too, but the search often misses such forms. The values aren't compared with those of the two as separate defects, which may cost less.", "Only the nearest neighbours are listed, so longer bonds may be left out.", "Every value leaves out spin–orbit coupling, which in r²SCAN hardly changes the host's gap.", "The host was relaxed with its symmetry kept. On a coarser k-mesh that both codes took, VASP's gap with the supercell's PAW files differs from our DFT code's in HSE06 by +0.000 eV (+0.0%), and in DD-RSH-CAM by −0.006 eV (−0.1%).", "DD-RSH-CAM's share of exact exchange comes from the electronic permittivity in r²SCAN, and wasn't made self-consistent. Fitted to the screening in the random-phase approximation on r²SCAN's bands, its inverse range is 1.55 Å⁻¹.", "The search can still miss a lower structure. In 91 settled defects of a random sample, twelve further random starting structures at each charge that they held lowered the least energy at some Fermi level by over 0.1 eV in 11, in r²SCAN's first supercell. The median of those falls was 0.4 eV (17% of the gap), and the largest 1.9 eV. Counting unstable charges too, 27 of 424 states fell by over 0.1 eV. This record's values include no such further random structures.", "To scale any error here, 0.1 eV is 1% of this crystal's gap in HSE06. The tests and other runs of ours that the methods' notes cite mostly used earlier builds of the programs."], "on r²SCAN": ["Aligned by the mean electrostatic potential, HSE06's valence-band top lies 0.89 eV below r²SCAN's, and its conduction-band bottom 0.10 eV above r²SCAN's, whose gap is 8.57 eV with the supercell's settings. Unless it is said below, a deep level stays put while those edges move, so its depth changes by that edge's shift.", "With r²SCAN, VASP also relaxed the states that are stable or nearly so in a larger supercell, of 224 atoms whose images lie 12.5 Å apart, and corrected them likewise. That changed their energies by −0.02 eV at +1 and −0.06 eV at 0 with the electron trapped. The results include those changes, while the structures and the relaxation that follows a capture are the first cell's. Any other charge takes the change of the nearest one that was repeated without a trapped carrier. Counting from the valence-band top, the first cell alone gave (+1/0) at 7.92 eV. Not all of that is settled.", "It isn't known whether the defect can turn negative.", "At a charge of +1, it has 6 O at 1.78 to 2.01 Å and 3 Be at 1.91 Å. At a charge of 0 the defect has the localised electron. 34% of its orbital is on one Be, with 25% in all on three O and 18% in all on two more Be nearby. The first Be's 4 bonds to O, of 1.55 to 1.73 Å, change by between −0.04 and +0.75 Å. The Be moves 0.66 Å relative to those neighbours.", "From its element at 0 K, whatever else that would form, it costs 0.02 eV less.", "The following capture's numbers are only for information, and aren't settled, since the energy of one of its two charges isn't. At a charge of 0 the defect can capture a hole from the valence-band top, which frees 7.89 eV. The atoms then move, by 2.4 amu^½ Å in mass-weighted distance, and give 3.23 eV to phonons, so the emission peaks at 4.66 eV. Of that relaxation, 0.41 eV is the correction for the cell's size, mostly for the ions' polarisation beyond it. The motion and its forces are only those within the cell. By the forces that set off that motion, the phonons' mean energy is 93 meV, and so the Huang–Rhys factor is 35. That makes the band 1.29 eV wide at half its height in the cold, and 1.33 eV at 300 K. The two states' parabolas cross 1.7 eV up, which is the classical barrier to capture without light. Any error in HSE06's gap passes into these energies.", "At a charge of 0 the electron is loosely trapped. In our tests such ones came out up to 1.1 eV deeper than in HSE06, so that charge's energy and levels aren't settled.", "These numbers aren't settled, and are only for information. With the Fermi level at the valence-band top, the formation energy came out at 5.23 eV at a charge of 0. A localised carrier's energy is from an orbital of the distorted cell without it, and moves with its band edge from r²SCAN to HSE06. Counted from the valence-band top, the runs put the level (+1/0) at 7.89 eV.", "O₂ is taken as no richer than at 1000 K and 1 bar, and all else is at 0 K. With the Fermi level less than 2.65 eV above the valence-band top its energy is below zero, so it would form until it had pushed the Fermi level back.", "HSE06 often makes so wide a gap too narrow, by a few tenths of an eV or, in the widest, by over 2 eV, so levels may lie further from one edge or both than is given, and one just inside the true gap may be missed. The edges' error also passes into the formation energies of charged states, and of those with a shallow or localised carrier.", "The chemical potentials rest on energies at 0 K in r²SCAN, by our DFT code, of the elements, the host and any competing phases, each relaxed within its symmetry and searched for lower magnetic states in small cells. Those phases were picked from lists of known and predicted crystals by earlier calculations and learned potentials' estimates, so one may have been missed. Unmeasured cells that seem to be only the host with a little of the guest weren't counted.", "The potentials depend on a compound of which our lists have no measured structure. If it isn't really so stable, the defect would usually cost less."], "on HSE06": ["Our DFT code then relaxed the perfect cell and two of the defect's structures in HSE06, on the same lattice. The perfect cell's atoms hardly moved. The valence-band top and the gap of 9.56 eV are HSE06's by our DFT code for the crystal's own cell, whose atoms were relaxed likewise, but on a k-mesh and with its symmetry kept. That hardly changed the gap.", "At each structure's end our DFT code searched for a lower electronic state, with the net spin free. The atoms were held in that search, so it can miss a state that is lower only once they have moved. For the states that count it found none more than 0.03 eV lower.", "With r²SCAN, VASP also relaxed the states that are stable or nearly so in a larger supercell, of 224 atoms whose images lie 12.5 Å apart, and corrected them likewise. That changed their energies by −0.02 eV at +1 and −0.06 eV at 0. HSE06 wasn't run in that cell, and its energies at those charges are given the same changes. Any other charge takes the change of the nearest one that was repeated without a trapped carrier. Where its own electron is spread and not trapped, that state takes the change of the one without it.", "As the Fermi level rises through the gap, the defect's charge goes from +1 to 0. (+1/0) lies 8.53 eV above the valence-band top and 1.04 eV below the conduction-band bottom. No negative state was found to be stable in the gap (but no starting structure put a second electron into the first one's distortion).", "Counting from the valence-band top, the study from r²SCAN's energies, in the same gap, has (+1/0) at 7.89 eV. That study's energy at a charge of 0 isn't plain r²SCAN's, whose self-interaction tends to spread a carrier. The trapped electron's energy is taken from its orbital, as calculated in the same structure without that carrier. Not all of that study's levels are settled.", "At a charge of +1, it has 6 O at 1.78 to 2.01 Å and 3 Be at 1.91 Å. At a charge of 0, with one unpaired electron and 46% of the atoms' spin on three Be, it has 6 O at 1.79 to 2.04 Å and 3 Be at 1.88 to 1.97 Å.", "The defect's own relaxation in HSE06 gained 0.00 eV at +1 and 0.02 eV at 0. With self-interaction taken out, the study in r²SCAN traps an electron 1.68 eV from the conduction-band bottom, at a charge of 0. Methods can differ by half an eV or more on such a carrier, even on one structure.", "At a charge of 0 the defect can capture a hole from the valence-band top, which frees 8.53 eV. The atoms then move, by 2.3 amu^½ Å in mass-weighted distance, and give 2.94 eV to phonons, so the emission peaks at 5.59 eV. Of that relaxation, 0.40 eV is the correction for the cell's size, mostly for the ions' polarisation beyond it. The motion and its forces are only those within the cell. By the forces that set off that motion, the phonons' mean energy is 93 meV, and so the Huang–Rhys factor is 32. That makes the band 1.23 eV wide at half its height in the cold, and 1.26 eV at 300 K. The two states' parabolas cross 2.7 eV up, which is the classical barrier to capture without light. Any error in HSE06's gap passes into these energies. Stiff modes rule the phonons' mean energy, so the Huang–Rhys factor is a lower bound. This hybrid's light, as it's calculated here, wasn't checked against measurement.", "HSE06 often makes so wide a gap too narrow, by a few tenths of an eV or, in the widest, by over 2 eV, so levels may lie further from one edge or both than is given, and one just inside the true gap may be missed."], "on DD-RSH-CAM": ["Our DFT code then relaxed the perfect cell and two of the defect's structures in DD-RSH-CAM, on the same lattice. The perfect cell's atoms hardly moved. The valence-band top and the gap of 11.66 eV are DD-RSH-CAM's by our DFT code for the crystal's own cell, whose atoms were relaxed likewise, but on a k-mesh and with its symmetry kept. That narrowed the gap by 0.01 eV. DD-RSH-CAM's share of exact exchange falls from 100% at short range to 34% at long range, which is the inverse of the crystal's electronic permittivity, and is half way between at 0.3 Å.", "At each structure's end our DFT code searched for a lower electronic state, with the net spin free. The atoms were held in that search, so it can miss a state that is lower only once they have moved. For the states that count it found none more than 0.03 eV lower.", "With r²SCAN, VASP also relaxed the states that are stable or nearly so in a larger supercell, of 224 atoms whose images lie 12.5 Å apart, and corrected them likewise. That changed their energies by −0.02 eV at +1 and −0.06 eV at 0. DD-RSH-CAM wasn't run in that cell, and its energies at those charges are given the same changes. Any other charge takes the change of the nearest one that was repeated without a trapped carrier. Where its own electron is spread and not trapped, that state takes the change of the one without it.", "As the Fermi level rises through the gap, the defect's charge goes from +1 to 0. (+1/0) lies 10.04 eV above the valence-band top and 1.63 eV below the conduction-band bottom. No negative state was found to be stable in the gap (but no starting structure put a second electron into the first one's distortion).", "Counting from the valence-band top, the study from r²SCAN's energies, in HSE06's gap of 9.6 eV, has (+1/0) at 7.89 eV. That puts (+1/0) 1.68 eV below HSE06's conduction-band bottom. That study's energy at a charge of 0 isn't plain r²SCAN's, whose self-interaction tends to spread a carrier. The trapped electron's energy is taken from its orbital, as calculated in the same structure without that carrier. Not all of that study's levels are settled.", "At a charge of +1, it has 6 O at 1.77 to 2.01 Å and 3 Be at 1.90 Å. At a charge of 0, with one unpaired electron and 46% of the atoms' spin on three Be, it has 6 O at 1.78 to 2.04 Å and 3 Be at 1.88 to 1.97 Å.", "The defect's own relaxation in DD-RSH-CAM gained 0.01 eV at +1 and 0.02 eV at 0. With self-interaction taken out, the study in r²SCAN traps an electron 1.68 eV from the conduction-band bottom, at a charge of 0. Methods can differ by half an eV or more on such a carrier, even on one structure.", "At a charge of 0 the defect can capture a hole from the valence-band top, which frees 10.04 eV. The atoms then move, by 2.3 amu^½ Å in mass-weighted distance, and give 3.07 eV to phonons, so the emission peaks at 6.97 eV. Of that relaxation, 0.41 eV is the correction for the cell's size, mostly for the ions' polarisation beyond it. The motion and its forces are only those within the cell. By the forces that set off that motion, the phonons' mean energy is 96 meV, and so the Huang–Rhys factor is 32. That makes the band 1.28 eV wide at half its height in the cold, and 1.31 eV at 300 K. The two states' parabolas cross 4.0 eV up, which is the classical barrier to capture without light. Any error in DD-RSH-CAM's gap passes into these energies. Stiff modes rule the phonons' mean energy, so the Huang–Rhys factor is a lower bound. This hybrid's light, as it's calculated here, wasn't checked against measurement.", "In our tests on oxides of Zn, Cd or main-group metals, DD-RSH-CAM's gap was usually wider than the measured one, in nine of them by 0.7 eV on average. So this gap may be too wide, and levels may lie nearer one edge or both than is given."]}, "run_times": ["HSE06 single point, with a search for lower states, in our DFT code, 2 runs (104 to 105 atoms): 123 to 144 s each on 8 vCPUs (AMD EPYC, Intel Xeon).", "HSE06 relaxation, with a search for lower states, in our DFT code, 3 runs (104 to 105 atoms): 61 to 722 s each on 8 vCPUs (AMD EPYC, Intel Xeon).", "HSE06 band edges of the host in our DFT code, 2 runs (4 atoms): 5 to 6 s each on 16 vCPUs (AMD EPYC).", "HSE06 relaxation of the host's own cell in our DFT code (4 atoms): 7 s on 8 vCPUs (AMD EPYC).", "DD-RSH-CAM single point, with a search for lower states, in our DFT code, 2 runs (104 to 105 atoms): 230 to 294 s each on 8 vCPUs (AMD EPYC, Intel Xeon).", "DD-RSH-CAM relaxation, with a search for lower states, in our DFT code, 3 runs (104 to 105 atoms): 119 to 899 s each on 8 vCPUs (AMD EPYC, Intel Xeon).", "DD-RSH-CAM band edges of the host in our DFT code (4 atoms): 6 s on 16 vCPUs (AMD EPYC).", "DD-RSH-CAM relaxation of the host's own cell in our DFT code (4 atoms): 14 s on 8 vCPUs (AMD EPYC).", "DD-RSH-CAM band edges of the host in our DFT code (4 atoms): 28 s on 8 vCPUs (Intel Xeon).", "HSE06 single point of a reference in our DFT code (1 atoms): 10 s on 8 vCPUs (AMD EPYC).", "r²SCAN single point, with a search for lower states, in our DFT code, 3 runs (104 to 105 atoms): 61 to 95 s each on 8 vCPUs (Intel Xeon).", "r²SCAN single point of a reference in our DFT code (1 atoms): 3 s on 8 vCPUs (AMD EPYC)."]}